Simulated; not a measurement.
{"step": "H in the O vacancy → the vacancy + H on a nearby anion, in a cell of charge +1", "site": "a vacancy of O", "place": "1.2 Å into the amorphous SiO₂ from interface 1, the Ga face, (0001), of GaN under SiO₂", "stack": "SiO₂ on the polar faces of GaN", "series": ["the reactions of one O vacancy (at O241, a vacancy of O) in a stack of SiO₂ on the polar faces of GaN, by the reagent", "the step H in the O vacancy → the vacancy + H on a nearby anion, in a cell of charge +1, at the O vacancy of amorphous SiO₂ in a stack of SiO₂ on the polar faces of GaN, by its depth at interface 1, the Ga face, (0001), of GaN under SiO₂"], "model": "The clean cell has 266 atoms and is 11.5 × 11.5 Å in the plane. It repeats 12 Å of GaN and 13 Å of amorphous SiO₂, with no vacuum. In the plane the GaN has r²SCAN's lattice constant (a = 3.184 Å). The film is one small, fully bonded network of about 2.3 g/cm³, which stands in for the glass. Interface 1 has 12 Ga–O bonds to the film. Interface 2 has seven N–Si and four N–Ga bonds to the film, with four Ga atoms in the film beside it. Both faces' bonding was chosen by counting electrons, to fill every bond and to offset the crystal's polarisation. The cell has one threefold Ga atom and three threefold O atoms. The cell is one of 48 networks that were annealed by switching bonds under a model of springs, with six H atoms on chosen sorts of site. The learned potential PET-MAD relaxed the lowest, and r²SCAN chose among eight for a low energy, a clean gap, a small field in the channel and a usual density. The cell was aged until 47 anneals and pushes with PET-MAD proposed nothing that r²SCAN put 0.01 eV lower. r²SCAN then relaxed its atoms and its period. A real interface has many local structures, and this is only one.", "method": "Plane-wave PAW DFT in our DFT code, with waves that fade out about a cutoff of 510 eV and end at 561, the one k-point (¼, ¼, ¼) and 0.01 eV of Gaussian smearing. A model of springs sketched routes for this step, with its possible partners and the sides from which they meet. A learned potential followed those, and proposed 4 routes. The meta-GGA r²SCAN took a single point at each one's top, and relaxed the ends of each, with all atoms free in a fixed lattice. It ran a climbing-image nudged elastic band of five inner images on 1 of them. The screened hybrid HSE06 then relaxed that route's ends and band again. The values in the double range-separated hybrid HISS are single points on HSE06's structures. A charge's periodic images are removed by this study's own solution of Komsa and Pasquarello's model for layered dielectrics. A band edge is the bulk's in the same functional, lined up by the potential in its layer. Every functional's start, top and end were solved with a search for lower electronic states. This is one step at one site of one model, and another mechanism can be lower. The energies have no vibrations, tunnelling or temperature.", "known_errors": "Against 10 measured activation energies of H₂'s reaction with dangling bonds and of the H's loss, with zero-point terms, HSE06 was 0.35 eV off on average (16% of their size). That missed our marks, but beat predicting no change between like cases. The others' mean misses were: HISS 0.36 eV (17%), r²SCAN 0.39 eV (18%). At the Si and Ge of a channel, its barriers counted from H₂ in the gas were on average 0.33 eV too low (21%), and its energies to free an H atom 0.48 eV too high (18%). Some of the measured barriers count from H₂ dissolved in the oxide, which could move that first error by 0.1 eV (6%) either way. Those are all in Si, SiGe, SiC or SiO₂, and no other material's, passivant's or step's energy was checked. In 162 cases drawn at random, a wider search from another seed found a top over 0.1 eV lower in r²SCAN for 11, by up to 1.05 eV (65% of its barrier). In 124 cases, VASP's r²SCAN barrier on the same structures differed by 0.01 eV on average (0.9%).", "notes": ["In r²SCAN another route's end, with the products placed otherwise, lies 0.18 eV under this one's, so the barrier from there is that much higher."], "conventions": "The reaction energy is the end's less the start's. Each is this route's own local minimum, with the reactants or the products side by side, and their lowest form can lie well under it. Atoms keep their numbers in the clean stack, but for added ones and the site's own H, which follow those, and z runs across the layers. Each near atom is given in one periodic image, so a bond may cross the cell's edge. An IAO charge is an atom's charge in our DFT code's intrinsic atomic orbitals. This thin cell's gap is wider than the bulk's, so it can hold a carrier on atoms that it would leave in a thick layer.", "bonds_in_HSE06": {"broken": ["Si204–H267"], "formed": ["Ga147–Si204", "O265–H267"]}, "barrier_eV": {"HSE06": 2.45, "HISS": 2.7, "r²SCAN": 2.41}, "reverse_barrier_eV": {"HSE06": 1.5, "HISS": 1.57, "r²SCAN": 1.4}, "reaction_energy_eV": {"HSE06": 0.95, "HISS": 1.14, "r²SCAN": 1.01}, "agreement_of_the_functionals": {"spread_of_the_barrier": "0.29 eV, or 12% of HSE06's barrier", "all_give_the_reaction_energy_one_sign": true}, "paths": {"HSE06": {"distance_along_it_angstrom": [0.0, 1.01, 1.99, 3.03, 4.25, 5.61, 6.6], "uncorrected_energy_eV": [0.0, -0.01, 0.17, 2.44, 1.66, 1.29, 0.87], "lengths_angstrom": {"Ga147–Si204": [3.42, 3.42, 3.52, 3.13, 2.67, 2.59, 2.58], "Si204–H267": [1.55, 1.55, 1.48, 1.9, 2.41, 2.5, 2.38], "O254–H267": [2.99, 2.91, 2.27, 1.19, 0.98, 1.04, 1.91], "O265–H267": [2.6, 2.62, 2.5, 2.42, 1.96, 1.52, 0.98]}}, "r²SCAN": {"distance_along_it_angstrom": [0.0, 0.94, 1.91, 2.96, 4.11, 5.44, 6.42], "uncorrected_energy_eV": [0.0, 0.01, 0.22, 2.39, 1.72, 1.33, 0.93], "lengths_angstrom": {"Ga147–Si204": [3.37, 3.36, 3.49, 3.1, 2.67, 2.58, 2.58], "Si204–H267": [1.57, 1.57, 1.48, 1.9, 2.38, 2.47, 2.38], "O254–H267": [3.01, 2.94, 2.28, 1.2, 0.98, 1.07, 1.92], "O265–H267": [2.62, 2.65, 2.51, 2.41, 1.93, 1.47, 0.98]}}}, "hydrogen's_vibrations_in_r²SCAN": {"moving_atoms_with_all_others_held": ["H267"], "harmonic_modes_per_cm": {"start": [834, 846, 1679], "top": ["845i", 890, 1312], "end": [561, 1087, 3391]}, "zero_point_energy_to_add_eV": {"barrier": {"H": -0.072, "D": -0.051}, "reverse_barrier": {"H": -0.176, "D": -0.124}, "reaction_energy": {"H": 0.104, "D": 0.074}}}, "rates": {"about": "Estimates as (kT/h) exp(−barrier/kT), with any zero-point term above, and with no entropy or tunnelling. They are for atoms that already lie as at that end, so the supply of a reactant isn't in them. A barrier under 0.15 eV has none, nor has a path with no top between its ends, or an end that is held or that lies over a dip. The isotope ratio is from the harmonic partition functions of the modes above. An error of 0.1 eV is a factor of 18 at 125 °C, and of 6 at 400 °C.", "forward at 125 °C": {"log10_per_second": {"HSE06": -17.2, "HISS": -20.3, "r²SCAN": -16.7}, "spread_in_decades": 3.6, "rate_over_that_with_D_for_every_moving_H": 2.0}, "forward at 400 °C": {"log10_per_second": {"HSE06": -4.7, "HISS": -6.5, "r²SCAN": -4.4}, "spread_in_decades": 2.1, "rate_over_that_with_D_for_every_moving_H": 1.6}, "reverse at 125 °C": {"log10_per_second": {"HSE06": -3.8, "HISS": -4.7, "r²SCAN": -2.6}, "spread_in_decades": 2.1, "rate_over_that_with_D_for_every_moving_H": 4.9}, "reverse at 400 °C": {"log10_per_second": {"HSE06": 3.2, "HISS": 2.7, "r²SCAN": 4.0}, "spread_in_decades": 1.3, "rate_over_that_with_D_for_every_moving_H": 2.7}}, "electrons_in_HSE06": {"gap of GaN, eV": 3.21, "start": {"iao_charges": {"H267": -0.21, "Si204": 1.62, "Ga147": 0.92, "O254": -0.9}, "localised orbitals over the valence edge of GaN": [{"eV": 3.95, "spin": "both", "filling": 0.0, "largest_shares": {"Ga147": 0.19, "H267": 0.11, "N133": 0.05, "N131": 0.04}}]}, "top": {"iao_charges": {"H267": 0.23, "Si204": 1.27, "Ga147": 0.77, "O254": -0.77}, "localised orbitals over the valence edge of GaN": [{"eV": 0.62, "spin": "both", "filling": 1.0, "largest_shares": {"H267": 0.23, "Si204": 0.22, "Ga147": 0.1, "O261": 0.1}}, {"eV": 3.36, "spin": "both", "filling": 0.0, "largest_shares": {"Ga147": 0.18, "H267": 0.07, "N133": 0.04, "Si204": 0.04}}]}, "end": {"iao_charges": {"H267": 0.43, "Si204": 1.33, "Ga147": 0.58, "O254": -0.91}, "localised orbitals over the valence edge of GaN": [{"eV": -0.32, "spin": "both", "filling": 1.0, "largest_shares": {"Si204": 0.25, "Ga147": 0.15, "N134": 0.1, "O261": 0.1}}, {"eV": 4.81, "spin": "both", "filling": 0.0, "largest_shares": {"Ga147": 0.14, "Si204": 0.08, "Ga149": 0.08, "N131": 0.04}}]}}, "ends_in_HSE06": {"start": [{"atom": "H267", "bonds_angstrom": {"Si204": 1.552}}, {"atom": "Si204", "bonds_angstrom": {"H267": 1.552, "O261": 1.584, "O265": 1.609, "O243": 1.623}, "bond_angles_degrees": [104.7, 104.9, 105.5, 110.9, 113.1, 117.3]}, {"atom": "Ga147", "bonds_angstrom": {"N133": 1.898, "N134": 1.899, "N131": 1.911}, "bond_angles_degrees": [111.8, 115.0, 117.0]}, {"atom": "O254", "bonds_angstrom": {"Si182": 1.63, "Si207": 1.638}, "bond_angles_degrees": [128.3]}], "end": [{"atom": "H267", "bonds_angstrom": {"O265": 0.977}}, {"atom": "Si204", "bonds_angstrom": {"O261": 1.594, "O243": 1.643, "O265": 1.804, "Ga147": 2.582}, "bond_angles_degrees": [91.7, 94.1, 105.7, 110.9, 118.2, 129.9]}, {"atom": "Ga147", "bonds_angstrom": {"N133": 1.993, "N134": 1.994, "N131": 2.013, "Si204": 2.582}, "bond_angles_degrees": [81.6, 101.0, 106.0, 107.5, 115.8, 138.5]}, {"atom": "O254", "bonds_angstrom": {"Si182": 1.66, "Si207": 1.662}, "bond_angles_degrees": [125.3]}]}, "near_atoms_in_HSE06_angstrom": {"start": {"H267": [-0.48, 0.26, -1.54], "O254": [0.35, -0.31, 1.28], "Si204": [-0.8, 1.63, -0.89], "Si182": [0.69, -1.89, 1.09], "O265": [-1.77, 1.46, 0.38], "Si207": [1.18, 0.81, 2.13], "O243": [0.65, 2.31, -0.63], "O260": [1.78, -1.98, -0.1], "O211": [0.27, 2.13, 2.31], "O235": [2.65, 1.03, 1.49], "O233": [-0.45, -3.0, 0.66], "O261": [-1.67, 2.41, -1.96], "Ga147": [-0.57, -0.22, -3.75], "O239": [1.29, -2.36, 2.5], "O221": [1.53, 0.36, 3.65], "Si185": [1.56, 3.59, -1.14], "O250": [-3.04, -2.04, 1.16], "Si181": [-3.16, 2.29, 0.64], "O232": [-1.23, -2.4, 3.31], "N133": [0.69, -1.56, -4.21], "N134": [-0.08, 1.55, -4.23], "N131": [-2.36, -0.77, -4.15], "O264": [-3.64, 2.01, 2.15], "O245": [-2.87, 3.86, 0.36], "Ga139": [-1.49, 2.82, -3.69]}, "top, those over 0.1 Å from the start": {"H267": [0.0, 0.0, 0.0], "O254": [0.32, -0.35, 1.09], "Si204": [-0.91, 1.43, -0.85], "Si182": [0.69, -2.02, 1.05], "O265": [-1.99, 1.32, 0.38], "O243": [0.23, 2.52, -0.4], "O260": [1.82, -2.08, -0.07], "O211": [0.13, 2.07, 2.29], "O261": [-1.81, 2.0, -2.07], "Ga147": [-0.54, -0.17, -3.51], "O239": [1.21, -2.3, 2.53], "O221": [1.36, 0.28, 3.59], "Si185": [1.36, 3.5, -1.06], "Si181": [-3.29, 2.24, 0.63], "O264": [-3.79, 2.02, 2.14]}, "end, those over 0.1 Å from the start": {"H267": [-1.31, 0.69, 0.9], "Si204": [-0.67, 1.4, -1.28], "O265": [-1.69, 1.26, 0.2], "O243": [0.69, 2.17, -0.81], "O211": [0.17, 2.06, 2.3], "Ga147": [-0.56, -0.13, -3.36], "Si181": [-3.12, 2.22, 0.57], "O264": [-3.44, 1.89, 2.1], "O245": [-2.8, 3.76, 0.3]}}, "run_times": ["r²SCAN relaxation in our DFT code (266 atoms): 59 s on 16 vCPUs (AMD EPYC).", "r²SCAN single point with a search for lower states in our DFT code, 4 runs (266 atoms): 164 to 541 s each on 16 vCPUs (AMD EPYC, Intel Xeon, Intel Xeon 6975P-C).", "sketches of the reaction's routes from a model of springs: 4 s on 2 vCPUs (AMD EPYC).", "searches for saddles and their ends with a learned potential, and not DFT (266 atoms): 41 s on one shared H100.", "r²SCAN single point in our DFT code, 4 runs (266 atoms): 80 to 128 s each on 16 vCPUs (AMD EPYC, Intel Xeon).", "r²SCAN relaxation of a reaction's end in our DFT code, 8 runs (266 atoms): 98 to 251 s each on 16 vCPUs (AMD EPYC, Intel Xeon).", "r²SCAN elastic band in our DFT code (266 atoms): 1,739 s on 16 vCPUs (Intel Xeon).", "HSE06 relaxation in our DFT code (266 atoms): 371 s on 16 vCPUs (AMD EPYC).", "HSE06 single point with a search for lower states in our DFT code (266 atoms): 41 s on one H200.", "HSE06 relaxation of a reaction's end in our DFT code, 2 runs (266 atoms): 319 to 460 s each on 16 vCPUs (AMD EPYC).", "HSE06 elastic band in our DFT code (266 atoms): 6,058 s on 32 vCPUs (AMD EPYC 9755).", "HSE06 single point with a search for lower states in our DFT code, 3 runs (266 atoms): 814 to 2,150 s each on 32 vCPUs (AMD EPYC, AMD EPYC 9755, Intel Xeon).", "HISS single point with a search for lower states in our DFT code, 3 runs (266 atoms): 1,549 to 1,770 s each on 32 vCPUs (AMD EPYC 9755, Intel Xeon).", "HISS single point with a search for lower states in our DFT code (266 atoms): 93 s on one H200.", "r²SCAN displacements of hydrogen in our DFT code, 3 runs (266 atoms): 288 to 377 s each on 16 vCPUs (Intel Xeon, Intel Xeon 6975P-C)."]}